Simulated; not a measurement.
{"formula": "Pb2TeO5", "space_group": "C2/c", "property": "refractive index and optical absorption", "method": {"name": "r²SCAN by independent particles, moved to HSE06's gap, without excitons, local fields, phonons or spin–orbit coupling", "program": "dft", "known_error": "In our tests on 54 crystals with direct gaps over 1.2 eV, it missed the refractive index measured below the gap by 3% on average, while Abbe numbers were about a quarter too high, and absorption near the edge was often only half the measured."}, "notes": ["If p, d or f levels of Pb and Te form a band edge, spin–orbit coupling mixes them, which can shrink the spread between polarisations.", "The onsets share the error of HSE06's gap. In our tests on 150 semiconductors to which it gave 1 to 4 eV, HSE06 missed the measured gap by 0.3 eV on average, and was up to about 1 eV too narrow in ionic ones.", "Coordinates of k are in the reciprocal axes of the conventional cell.", "The remaining notes are on the crystal's structure and ground state.", "The gap in r²SCAN is typically 20 to 30% too narrow, by our tests.", "With spin–orbit coupling a gap in r²SCAN is usually too narrow, so it needn't be nearer the real one than the gap without."], "caution": "Some of these results are doubtful; see the notes after them.", "values": {"refractive_index_at_long_wavelengths": 2.25, "electronic_permittivity": 5.07, "refractive_index_at_589_nm": 2.34, "refractive_index_at_589_nm_by_polarisation": {"at 10° from a": 2.3, "nearly perpendicular to the ab plane": 2.35, "along b": 2.38}, "birefringence_at_long_wavelengths": 0.074, "birefringence_at_589_nm": 0.087, "abbe_number": 18, "onset_of_direct_absorption_at_1_per_μm_eV": 3.66, "onset_above_band_gap_eV": 0.29, "onset_of_direct_absorption_at_10_per_μm_eV": 3.87, "direct_absorption_at_589_nm_per_μm": 0, "efficiency_of_an_ideal_solar_cell_0.5_μm_thick_by_direct_absorption_percent": 0.6}, "structure": {"cell": {"a": 13.126, "b": 5.762, "c": 7.564, "beta": 123.87}, "sites": [["Pb", "8f", 0.1587, 0.4906, 0.0026], ["Te", "4a", 0, 0, 0], ["O", "4e", 0, 0.1247, 0.25], ["O", "8f", 0.0553, 0.2978, 0.6282], ["O", "8f", 0.165, 0.1102, 0.1303]], "relaxed_in": "r²SCAN", "starting_structure": "a measured one from the Crystallography Open Database"}, "ground_state": {"method": "r²SCAN", "program": "dft", "energy_above_hull_meV_per_atom": 0, "magnetic_order": "none"}, "notes_on_the_results": {"notes": ["Every transition is moved up by 0.71 eV, which makes the least direct gap 3.66 eV, as in HSE06. The band gap in HSE06 is 3.37 eV, and without phonons nothing is absorbed between the two.", "The transition across r²SCAN's least direct gap, at a point near k = (0.96, 0.29, 0.01), is allowed: its Kane energy 2|p|²/m is 1.7 eV, as a mean over polarisations.", "Some polarisation reaches 1 per μm at 3.66 eV, and at 3.77 eV all of them do, a spread of 0.12 eV.", "Up to 11 eV, the mean ε₂, smoothed, has peaks of 3.6 at 4.6 eV, 5.8 at 7.2 eV and 5.7 at 9.1 eV.", "Spin–orbit coupling, which is left out, narrows the least direct gap by 0.15 eV, and may move the onsets by as much.", "The remaining notes are on the crystal's structure and ground state.", "The crystal's relaxation began in space group Cc with 16 atoms in the primitive cell, and ended within 0.03 Å of the higher symmetry of space group C2/c."]}, "run_times": {"this_property": ["HSE06 single point with band energies (16 atoms, 45 k-points, bands at 5 k-points): 3.3 min on 16 vCPUs (Intel Xeon).", "r²SCAN single point with independent-particle optics, 2 runs (16 atoms, 72 k-points): 25 s (1 k-point for the optics, 27 empty bands) and 12 min (51 empty bands) on 4 vCPUs (Intel Xeon).", "Together these used 1.7 vCPU-hours."]}}